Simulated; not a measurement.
{"formula": "GdAt2Br", "space_group": "C2/m", "property": "one free layer's structure and bands, and the energy to peel it off the crystal", "method": {"name": "r²SCAN+rVV10, with HSE06 for the gap that is marked so", "program": "dft", "known_error": "Layers with moments or a Hubbard U are all but untested against measurement, and in our tests of r²SCAN+rVV10 on others its exfoliation energies lay within the wide scatter of measurements for three crystals and 35% under the one measurement for a fourth, the gaps of 11 monolayers were on average a fifth narrower than tunnelling spectra give on a substrate (which itself narrows them), and the ionisation energies of three dichalcogenides were within 0.15 eV of the usual values on a substrate, so that with the narrow gaps their affinities came out 0.4 to 0.6 eV too large, while wide-gap BN's ionisation energy was 1.5 eV too small. Those tests were all without HSE06."}, "notes": ["Here k is in the reciprocal vectors of the layer's cell.", "The layer's other figures leave out spin–orbit coupling.", "The free layer keeps the order of spins that it has within the crystal, and no other was tried.", "The layer was relaxed with about 14 Å of vacuum between its images, keeping its symmetry, and wasn't tested for distortions or unstable vibrations. Its cell is converged to about 0.3% by its stress, with any steps made between relaxations in fixed cells.", "The space group and the ground state are the bulk crystal's, as are the sizes of the errors in the later notes, though their warnings about the method hold for the layer too.", "The remaining notes are on the crystal's structure and ground state.", "Nearly all the compounds of At from which the hull is built are copies of like elements' compounds, so a missing competing phase is likelier than usual.", "Spin–orbit coupling, left out unless a result names it, is strong in At. In our r²SCAN tests it raised four astatides' formation energies by 0.2 eV per At atom, lowered KAtF₄'s by as much, and narrowed the astatides' gaps by up to 0.9 eV.", "The gap in r²SCAN+rVV10 is typically 20 to 30% too narrow, by our tests.", "With spin–orbit coupling a gap in r²SCAN+rVV10 is usually too narrow, so it needn't be nearer the real one than the gap without.", "r²SCAN+rVV10 can choose the wrong magnetic order, or give one to a crystal that really has none."], "caution": "Some of these results are doubtful; see the notes after them.", "structure": {"free_layer": {"layer_group_in_its_standard_setting": "c2/m11", "cell": {"a": 7.493, "b": 7.493, "gamma": 118.35}, "columns": ["element", "x", "y", "height_Å", "moment_within_its_sphere_μB"], "atoms": [["Gd", 0.1624, 0.8376, 0.0, -6.98], ["Gd", 0.8376, 0.1624, 0.0, 6.98], ["At", 0.159, 0.4984, -1.87, 0.0], ["At", 0.4984, 0.159, -1.87, 0.0], ["At", 0.5016, 0.841, 1.87, 0.0], ["At", 0.841, 0.5016, 1.87, 0.0], ["Br", 0.8572, 0.8572, -1.56, 0.0], ["Br", 0.1428, 0.1428, 1.56, 0.0]], "relaxed_in": "r²SCAN+rVV10"}, "bulk_crystal": {"cell": {"a": 7.646, "b": 12.847, "c": 7.488, "beta": 108.87}, "sites": [["Gd", "4g", 0, 0.1621, 0], ["At", "8j", 0.2513, 0.1659, 0.7414], ["Br", "4i", 0.2104, 0, 0.2271]], "relaxed_in": "r²SCAN+rVV10", "starting_structure": "a guess, made by putting other elements into another crystal's structure, with its cell estimated from like compounds, by learned potentials and a fit to DFT's volumes"}}, "values": {"exfoliation_energy_meV_per_Å2": 10.4, "exfoliation_energy_meV_per_atom": 64, "exfoliation_energy_from_a_better_stacking_meV_per_Å2": 11.0, "layer_band_gap_eV": 2.42, "layer_gap_is_direct": true, "layer_valence_top_at": "k = (0.5, −0.5)", "layer_conduction_bottom_at": "k = (0.5, −0.5)", "layer_band_gap_hse06_eV": 3.61, "layer_band_gap_with_spin_orbit_eV": 1.75, "layer_ionisation_energy_eV": 6.44, "layer_electron_affinity_eV": 4.02, "layer_magnetic_order": "antiferromagnetic", "layer_thickness_between_outermost_nuclei_Å": 3.74, "layer_strain_when_freed_percent": {"least": 0.2, "greatest": 0.4}, "layer_spacing_in_the_crystal_Å": 7.09, "shortest_contact_between_layers_Å": 4.21}, "ground_state": {"method": "r²SCAN+rVV10", "program": "dft", "energy_above_hull_meV_per_atom": 24, "magnetic_order": "antiferromagnetic"}, "notes_on_the_results": {"notes": ["By an estimate from runs of rigid layers, the crystal would gain 0.7 meV/Å² by sliding its layers to another stacking.", "Where the edges lie is less sure than the gap, since other valleys may come close.", "In HSE06, by the DFT code, at the same positions and without spin–orbit coupling, the layer's gap is 3.61 eV. The crystal's gap in HSE06 is 3.09 eV.", "In the DFT code's r²SCAN+rVV10, the layer's gap is 1.75 eV with spin–orbit coupling and 2.42 eV without. The run with the coupling was started with the spins along the layer's normal.", "The shortest contact between the crystal's layers is At–At, which may be partly a chemical bond, unlike those in the van der Waals crystals of our tests."]}, "run_times": {"this_property": ["r²SCAN+rVV10 single point, 6 runs (8 atoms, spin-polarised): from 1.7 min (36 k-points) to 2.6 min (9 k-points, cell with vacuum) on 4 vCPUs (Intel Xeon), summing to 13 min.", "r²SCAN+rVV10 single point, 4 runs (8 atoms, 36 k-points, spin-polarised): 25 to 55 s each on 16 vCPUs, summing to 2.7 min.", "r²SCAN+rVV10 relaxation in a fixed cell, 4 runs (8 atoms, 9 k-points, spin-polarised, cell with vacuum, 4 steps): 98 s to 2.4 min each on 16 vCPUs (Intel Xeon), summing to 7.7 min.", "r²SCAN+rVV10 single point with band energies, 5 runs (8 atoms, 9 k-points, spin-polarised, cell with vacuum): from 54 s to 2.1 min (both of those: bands at 60 k-points) on 16 vCPUs, summing to 8.6 min.", "HSE06 single point with band energies (8 atoms, 12 k-points, bands at 4 k-points, spin-polarised, cell with vacuum): 59 s on 32 vCPUs (AMD EPYC).", "HSE06 single point with band energies (8 atoms, 3×3×3 k-mesh, bands at 6 k-points, spin-polarised): 1.9 min on 16 vCPUs (Intel Xeon).", "r²SCAN+rVV10+SOC single point with band energies, 2 runs (8 atoms, 9 k-points, cell with vacuum): 90 s (bands at 11 k-points) and 46 min (with a search for the band edges over many further k-points) on 16 vCPUs.", "Together these used 20 vCPU-hours."]}}